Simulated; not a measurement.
{"formula": "Sc2Pd5Pt", "space_group": "Pbam", "property": "Bader charges", "method": {"name": "r²SCAN, with Bader's analysis of the density", "program": "our DFT code", "known_error": "In our tests on over 100 crystals, our DFT code's and VASP's mean charges of an element differed by 0.01 e in the median, and by about 0.3 e at most, in perchlorates, where our DFT code's match a calculation with all the electrons."}, "notes": ["A Bader charge is not an oxidation state: in a salt it's usually smaller, and in an alloy it also counts how the atoms share the space.", "Our own script averages the atoms' charges, and gives any maximum of the density on a bond between two like atoms of a non-metal or metalloid to those atoms.", "Electrons between the atoms, as in an electride, count as an atom's unless the density has a maximum there.", "The values leave out spin–orbit coupling."], "structure": {"cell": {"a": 5.618, "b": 11.24, "c": 3.978}, "sites": [["Sc", "4g", 0.2479, 0.3761, 0], ["Pd", "2b", 0, 0, 0.5], ["Pd", "4g", 0.2503, 0.6255, 0], ["Pd", "4h", -0.0002, 0.25, 0.5], ["Pt", "2d", 0, 0.5, 0.5]], "relaxed_in": "r²SCAN", "starting_structure": "a calculated one from the Alexandria database"}, "values": {"mean_charges_e": {"Sc": 1.67, "Pd": -0.5, "Pt": -0.86}, "mean_basin_volumes_Å3": {"Sc": 9.7, "Pd": 17.3, "Pt": 19.7}}, "ground_state": {"method": "r²SCAN", "program": "our DFT code", "energy_above_hull_meV_per_atom": 2, "magnetic_order": "none"}, "run_times": {"this_property": ["Our DFT code, r²SCAN single point with Bader charges (16 atoms, 378 k-points): 12 s on 16 vCPUs (AMD EPYC)."]}}